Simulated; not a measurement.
{"formula": "LiSbSiO5", "space_group": "C2/c", "property": "electric field gradients and quadrupole couplings", "method": {"name": "r²SCAN", "program": "dft", "known_error": "In our tests on 74 crystals, 83 quadrupole couplings of various elements lay typically 10% from the measured ones, and within 25% four times in five, though small ones can be far off."}, "notes": ["The gradients are for atoms at rest. Vzz is the tensor's principal value of largest size. A coupling is the size of eQVzz/h, for the isotope's tabulated quadrupole moment Q (Stone, IAEA, INDC(NDS)-0833, 2021). A site's number counts its element's sites in the structure's order.", "Spin–orbit coupling is left out, which can move the gradients at and beside Sb. In our tests it moved some heavy elements' by next to nothing, and Bi's in Bi₂Se₃ by over half.", "The remaining notes are on the crystal's structure and ground state.", "The gap in r²SCAN is typically 20 to 30% too narrow, by our tests."], "caution": "Some of these results are doubtful; see the notes after them.", "structure": {"cell": {"a": 7.279, "b": 8.019, "c": 7.258, "beta": 118.94}, "sites": [["Li", "4e", 0, 0.3199, 0.25], ["Sb", "4a", 0, 0, 0], ["Si", "4e", 0, 0.6474, 0.25], ["O", "4e", 0, 0.0846, 0.25], ["O", "8f", 0.0202, 0.2386, 0.5757], ["O", "8f", 0.1912, 0.4875, 0.8568]], "relaxed_in": "r²SCAN", "starting_structure": "a calculated one from the Alexandria database"}, "values": {"sites": {"Li": {"Vzz_1e21_V_per_m2": -0.182, "asymmetry": 0.73, "isotope": "7Li", "quadrupole_coupling_size_MHz": 0.176, "highest_NQR_line_MHz": 0.096}, "Sb": {"Vzz_1e21_V_per_m2": -6.52, "asymmetry": 0.8, "Vzz_axis": "towards a neighbouring O", "isotope": "121Sb", "quadrupole_coupling_size_MHz": 85.6, "highest_NQR_line_MHz": 23.4}, "Si": {"Vzz_1e21_V_per_m2": 1.07, "asymmetry": 0.94}, "O1": {"Vzz_1e21_V_per_m2": 12.3, "asymmetry": 0.63, "isotope": "17O", "quadrupole_coupling_size_MHz": 7.61, "highest_NQR_line_MHz": 2.14}, "O2": {"Vzz_1e21_V_per_m2": 9.65, "asymmetry": 0.37, "isotope": "17O", "quadrupole_coupling_size_MHz": 5.97, "highest_NQR_line_MHz": 1.75}, "O3": {"Vzz_1e21_V_per_m2": 9.94, "asymmetry": 0.41, "isotope": "17O", "quadrupole_coupling_size_MHz": 6.15, "highest_NQR_line_MHz": 1.79}}}, "ground_state": {"method": "r²SCAN", "program": "dft", "energy_above_hull_meV_per_atom": 2, "magnetic_order": "none"}, "notes_on_the_results": {"notes": ["By Löwdin's projections, Sb's p orbital along the axis of Vzz holds 0.57 electrons, and the two across it 0.57 each on average. These counts move charge from anions to cations, so they compare only between sites with like neighbours, and to about 0.03 electron. In our tests an imbalance of under 0.2 electron followed the gradient poorly.", "Where the asymmetry is near 1, Vzz's sign and axis say little."]}, "run_times": {"this_property": ["r²SCAN single point with electric field gradients (16 atoms, 243 k-points): 5 s on 16 vCPUs (Intel Xeon).", "r²SCAN single point (16 atoms, 243 k-points): 9 s on 16 vCPUs (Intel Xeon).", "Together these used 3.7 vCPU-minutes."]}}